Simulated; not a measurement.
{"formula": "Rb2Ce2MnSe6", "space_group": "C2/m", "property": "refractive index and optical absorption", "method": {"name": "r²SCAN+rVV10 by independent particles, moved to HSE06's gap, without excitons, local fields, phonons or spin–orbit coupling", "program": "dft", "known_error": "We have no test on magnets, and in our tests on 54 other crystals with direct gaps over 1.2 eV, it missed the refractive index measured below the gap by 3% on average."}, "notes": ["HSE06 can hold up moments and open a false gap in a compound that is really a metal, as many with one d electron or a mixed valence are.", "The onsets share the error of HSE06's gap. In our tests on eight chalcogenides of divalent manganese, HSE06 missed the measured gap by 0.3 eV on average, and was about 1 eV too narrow in the one oxide.", "The remaining notes are on the crystal's structure and ground state.", "r²SCAN leaves the 4f electron of trivalent Ce at the Fermi level, which can make an insulator a metal. A partly filled 4f shell has several states in r²SCAN, and a calculation can end in one that is up to 0.1 eV per atom above the lowest.", "Without a U, the gap in r²SCAN+rVV10 of a compound with moments on an open d shell can be several times too narrow.", "r²SCAN+rVV10 can choose the wrong magnetic order, or give one to a crystal that really has none."], "caution": "Some of these results are doubtful; see the notes after them.", "structure": {"cell": {"a": 7.137, "b": 12.295, "c": 8.38, "beta": 106.5}, "sites": [["Rb", "4g", 0, 0.1672, 0], ["Ce", "4h", 0, 0.3333, 0.5], ["Mn", "2c", 0, 0, 0.5], ["Se", "4i", 0.2576, 0, 0.3112], ["Se", "8j", 0.227, 0.1619, 0.6912]], "relaxed_in": "r²SCAN+rVV10", "starting_structure": "a calculated one from the Alexandria database"}, "values": {"refractive_index_at_long_wavelengths": 2.56, "electronic_permittivity": 6.53, "refractive_index_at_589_nm": 2.24, "refractive_index_at_589_nm_by_polarisation": {"along b": 2.1, "perpendicular to the bc plane": 2.29, "along c": 2.36}, "birefringence_at_long_wavelengths": 0.497, "birefringence_at_589_nm": 0.266, "abbe_number": null, "onset_of_direct_absorption_at_1_per_μm_eV": 1.45, "onset_above_band_gap_eV": 0.04, "onset_of_direct_absorption_at_10_per_μm_eV": 1.54, "direct_absorption_at_589_nm_per_μm": 8.3, "efficiency_of_an_ideal_solar_cell_0.5_μm_thick_by_direct_absorption_percent": 31.2}, "ground_state": {"method": "r²SCAN+rVV10", "program": "dft", "energy_above_hull_meV_per_atom": 86, "magnetic_order": "ferromagnetic", "kind_of_order_is_decided_in_this_method": false}, "notes_on_the_results": {"notes": ["Every transition is moved up by 0.84 eV, which makes the least direct gap 1.43 eV, as in HSE06. The band gap in HSE06 is 1.41 eV, and without phonons nothing is absorbed between the two.", "The transition across r²SCAN+rVV10's least direct gap, at Γ, is forbidden or nearly so: its Kane energy 2|p|²/m is under 0.01 eV. The first transition at that point whose mean Kane energy is 1 eV or more lies 2.87 eV higher.", "Some polarisation reaches 1 per μm at 1.43 eV, and at 1.59 eV all of them do, a spread of 0.16 eV. The first polarisation lies along a and the last perpendicular to the ab plane, 89° apart.", "Up to 8 eV, the mean ε₂, smoothed by 0.1 eV, has peaks of 5.8 at 1.7 eV, 5.1 at 3.0 eV, 4.7 at 3.7 eV and 5.2 at 4.4 eV.", "Light of 589 nm lies above the direct gap, so the index there is the real part of a complex one, which we haven't tested and which can change fast with the wavelength. The mean index rises by 0.6573 from 656 to 486 nm, for an Abbe number of 1.9, which doesn't count, since the crystal absorbs at or near those wavelengths.", "Sunlight (AM1.5G) offers 32.6 mA/cm² above the band gap of 1.41 eV, of which a film 500 nm thick on a mirror, with no reflection at its front, absorbs 30.6. With only the radiative loss of a perfect absorber with that gap, a film's efficiency would be 31.2%. That is as uncertain as the absorption near the edge.", "The shift exceeds the gap that it corrects, so the strength of the absorption near the edge is uncertain. Where that absorption is strong, the index is uncertain too, even at long wavelengths. In a magnet one shift for all transitions is crude, and those within an ion's own shell, which colour many such crystals, are missing. r²SCAN+rVV10 misplaces the f levels of Ce, so the transitions from or to them are unreliable.", "The remaining notes are on the crystal's structure and ground state.", "The magnetic order is undecided, since the lowest states are too close to rank with confidence.", "Its Ce comes out tetravalent, with no moment, which is doubtful in a compound without N, O, F or Cl: in our tests Ce was trivalent in all 30 such compounds that had a gap and a measured structure, though most of their formulas ask for that. So the real crystal, if it exists, may have moments on Ce, and then a narrower gap or none, whatever the method's usual error."]}, "run_times": {"this_property": ["HSE06 single point with band energies (11 atoms, 3×3×3 k-mesh, bands at 6 k-points, spin-polarised): 9.8 min on 16 vCPUs (Intel Xeon).", "r²SCAN+rVV10 single point with independent-particle optics, 2 runs (11 atoms, 108 k-points, spin-polarised): 87 s (1 k-point for the optics, 48 empty bands) and 14 min (91 empty bands, k·p interpolation between the k-points) on 16 vCPUs (Intel Xeon).", "Together these used 6.7 vCPU-hours."]}}